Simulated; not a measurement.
{"formula": "MgAu8Ga2", "space_group": "P-1", "property": "orbital make-up of the electronic states", "method": {"name": "r²SCAN, with Löwdin's projections of the states", "program": "our DFT code", "known_error": "In our tests on 61 crystals, our DFT code and VASP agreed within 0.05 eV on a centre and 1 point on a share nine times in ten, but another choice of orbitals often changes a share by 10 to 60% of itself, and typically moves a centre by 0.1 eV, or by 0.3 for an early metal's d and 0.7 for a metal's p."}, "notes": ["Our DFT code projects the states on free atoms' orbitals, made orthogonal by Löwdin's method, and our own script averages over energy, so counts and shares are approximate.", "A shell's centre is the mean energy of the middle 80% of its filled states, over all its element's atoms, and its marks are the means around their 10% and 90% points. Its count includes its share of the bonds, so a formally empty shell has one too.", "Energies are from the Fermi level, and states are counted down to −12 eV, or −17 for Ga 4s and Ga 4p. A shell may have gaps between its marks, so its centre is a mean and needn't be a level. Weight in a distant band can pull a mark far out, and the centre too.", "Densities of states are of both spins, and are converged to about 5%, except beside narrow peaks and in dips. Those at the Fermi level are averaged over about 0.1 eV, so beside a steep edge they take in its tail.", "These states are calculated without spin–orbit coupling, which would split Au 5d."], "caution": "Some of these results are doubtful; see the notes after them.", "values": {"filled_shells": {"Au 5d": {"electrons_per_atom": 9.7, "centre_eV": -4.75, "lower_mark_eV": -6.5, "upper_mark_eV": -3.0}, "Ga 4s": {"electrons_per_atom": 1.4, "centre_eV": -7.01, "lower_mark_eV": -9.8, "upper_mark_eV": -1.2}, "Ga 4p": {"electrons_per_atom": 2.6, "centre_eV": -4.22, "lower_mark_eV": -7.5, "upper_mark_eV": -0.7}}, "states_at_the_fermi_level_per_eV_per_atom": 0.22, "mean_states_per_eV_per_atom_in_ranges_from_the_fermi_level": {"−1.5 to 0 eV": 0.29, "−0.3 to 0 eV": 0.24, "0 to 0.3 eV": 0.23, "0 to 1.5 eV": 0.23}, "shares_at_the_fermi_level_percent": {"Ga 4p": 26, "Au 5d": 21, "Ga 4s": 8, "the rest": 46}, "states_at_the_fermi_level_per_eV_per_atom_of_its_element": {"Au 5d": 0.063, "Ga 4s": 0.095, "Ga 4p": 0.31}}, "structure": {"cell": {"a": 4.847, "b": 6.128, "c": 7.423, "alpha": 108.75, "beta": 105.43, "gamma": 99.1}, "sites": [["Mg", "1a", 0, 0, 0], ["Au", "2i", 0.1838, 0.9658, 0.3803], ["Au", "2i", 0.2114, 0.4461, 0.339], ["Au", "2i", 0.2939, 0.6514, 0.0453], ["Au", "2i", 0.3737, 0.8595, 0.761], ["Ga", "2i", 0.267, 0.3772, 0.684]], "relaxed_in": "r²SCAN", "starting_structure": "a calculated one from the Alexandria database"}, "ground_state": {"method": "r²SCAN", "program": "our DFT code", "energy_above_hull_meV_per_atom": 19, "magnetic_order": "none"}, "notes_on_the_results": {"notes": ["Within 1.5 eV of the Fermi level the density of states, per eV and atom and averaged over about 0.1 eV, is highest (0.31) at −1.05 eV. Within 1.5 eV of the Fermi level it is lowest (0.22) at +0.70 eV.", "The rest of the states lies in shells that aren't named, such as most elements' outer s, or in no orbital, as between the atoms. At the Fermi level it is so large that the named shells are a poor description. Most metals' empty p shells aren't projected on, so their neighbours' counts and shares take in part of that weight."]}, "run_times": {"this_property": ["Our DFT code, r²SCAN single point with density of states (11 atoms, 336 k-points, 1,800-point k-mesh for the density of states): 88 s on 16 vCPUs (AMD EPYC)."]}}